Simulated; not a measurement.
{"material": "amorphous Ga₅₀Si₃₀W₂₀ oxide", "nominal_atomic_percent": {"Ga": 16.95, "O": 66.1, "Si": 10.17, "W": 6.78}, "how_its_cells_were_made": "The learned potential PET-MAD-S 1.6 cooled 6 melts of about 100 atoms (starting temperature 3500 to 4100 K) at 77 to 91 K/ps, with its pressure corrected to DFT's, to 45% of their starting temperature, and then to 300 K in a few ps. VASP, in r²SCAN+rVV10 without spin, then relaxed each glass's atoms and volume at 0 K. Springs kept the hot anions from pairing. So fast a quench leaves more disorder than a real glass has, and the composition may really crystallise or unmix.", "cell": "Number 2 of 6. One cell's values scatter about the glass's.", "atoms_in_the_cell": {"Ga": 18, "O": 68, "Si": 10, "W": 7}, "structure": {"method": "A learned potential's quench, last relaxed in r²SCAN+rVV10 by our DFT code.", "cubic_cell_side_angstrom": 11.577, "positions_angstrom": {"Ga": [[4.41, 2.02, 2.82], [8.84, 4.25, 9.18], [4.39, 4.42, 11.18], [7.09, 3.36, 1.41], [2.34, 10.39, 6.7], [10.39, 4.44, 0.53], [2.52, 1.82, 0.57], [2.04, 4.32, 1.37], [6.62, 6.97, 10.09], [4.3, 7.7, 4.97], [9.05, 1.18, 9.59], [4.45, 3.64, 7.62], [5.47, 5.13, 2.85], [6.16, 2.56, 10.04], [9.61, 8.84, 5.55], [0.01, 5.49, 9.55], [1.44, 10.46, 0.92], [3.22, 6.85, 2.26]], "O": [[5.55, 10.37, 8.47], [0.53, 3.23, 6.98], [0.02, 6.51, 11.0], [2.71, 3.56, 11.32], [8.08, 8.58, 4.67], [7.35, 1.48, 1.42], [8.99, 10.01, 2.63], [4.13, 7.95, 1.06], [8.34, 6.47, 6.68], [2.91, 9.82, 8.29], [7.08, 8.16, 8.66], [7.13, 10.5, 6.34], [9.24, 5.82, 0.53], [3.05, 10.34, 1.8], [4.15, 9.12, 3.87], [9.44, 0.84, 11.3], [5.73, 7.43, 6.09], [7.0, 5.34, 1.79], [4.38, 1.87, 7.23], [0.28, 0.71, 4.02], [9.82, 0.97, 2.35], [6.75, 5.33, 4.46], [3.08, 4.37, 6.74], [4.58, 8.68, 10.07], [0.84, 0.11, 6.75], [1.81, 7.38, 3.69], [6.12, 3.73, 11.46], [4.61, 2.08, 4.63], [10.39, 1.99, 5.9], [9.04, 3.19, 1.05], [10.59, 6.5, 8.28], [7.16, 7.45, 0.12], [1.25, 9.24, 5.84], [0.94, 5.71, 6.07], [4.99, 0.13, 3.04], [10.95, 7.67, 5.27], [1.04, 8.84, 0.28], [5.51, 10.51, 0.68], [1.45, 5.01, 8.65], [9.45, 8.27, 9.97], [8.24, 11.26, 8.8], [5.71, 3.33, 2.67], [3.95, 5.15, 1.46], [10.19, 10.51, 4.91], [8.43, 7.48, 2.38], [2.25, 2.06, 5.47], [6.44, 9.22, 2.69], [3.54, 11.38, 5.8], [10.39, 4.22, 10.19], [2.94, 7.4, 6.13], [5.98, 4.72, 7.15], [6.17, 0.81, 10.4], [1.66, 6.35, 1.39], [1.31, 0.54, 0.28], [0.29, 3.91, 1.36], [4.95, 6.23, 10.55], [3.86, 11.19, 10.35], [7.9, 2.7, 9.42], [4.76, 3.58, 9.41], [2.7, 2.65, 2.28], [9.08, 8.98, 7.37], [4.37, 6.38, 3.65], [9.51, 4.05, 7.49], [0.15, 10.23, 2.37], [10.41, 1.73, 8.52], [4.33, 1.35, 0.7], [2.54, 7.08, 10.65], [8.02, 5.92, 9.29]], "Si": [[1.25, 7.28, 0.07], [8.91, 1.54, 1.07], [7.92, 8.81, 3.09], [10.49, 2.81, 7.34], [3.82, 1.39, 5.8], [7.98, 6.52, 1.16], [4.03, 7.53, 11.06], [4.14, 10.03, 9.27], [5.04, 0.2, 11.36], [1.55, 4.61, 7.11]], "W": [[10.41, 11.03, 3.19], [0.58, 1.41, 5.62], [4.74, 10.1, 2.39], [6.75, 5.95, 6.1], [7.27, 10.03, 7.96], [1.23, 7.45, 5.35], [9.1, 7.44, 8.53]]}}, "density": {"method": "The volume that VASP's r²SCAN+rVV10 gave after the learned potential's quench.", "known_error": "It was 4% from the measured density (root mean square) in 45 oxide glasses and dense films.", "g_per_cm3": 4.19}, "thermal_conductivity": {"method": "Calculated by the harmonic theory of Allen and Feldman, in r²SCAN+rVV10 without spin, by our plane-wave PAW DFT code. That relaxed the cell's atoms again at its volume, to 0.003 eV/Å, and found its force constants by perturbation theory, at 500 eV and Γ. They were interpolated to 4×4×4 wavevectors, with the long-ranged forces of the Born charges. A mode's diffusivity sums its couplings to the others by the heat flux, and we gave that sum's delta function a Gaussian's standard deviation of 1.1 meV, which is four spacings of the lower half of the modes. The modes have Bose–Einstein statistics, and the structure is frozen at every temperature. Anharmonicity, the long free paths of sound waves, any electrons' heat and a film's interfaces are left out.", "known_error": "It usually reads low, and it failed its check on films. For about 55 bulk oxide glasses at room temperature, it gave a median 0.8 of the measured value, and 0.65 to 1.1 for eight in ten. About a quarter of those were measured as diffusivities, which we multiplied by our own heat capacities. For 19 oxide and nitride films the median was 0.8 too, but that range was 0.5 to 1.6, and it predicted the changes between one laboratory's films no better than assuming none. In–Zn and In–Ga–Zn oxides read 0.45 to 0.75, and no oxide of Hf or Zr could be checked. Other temperatures are nearly unchecked, and the cold values can be much lower still, as Si₃N₄'s was at 100 K.", "at_300_k_w_per_m_k": 0.511, "along_x_y_and_z_at_300_k_w_per_m_k": [0.496, 0.558, 0.48], "by_temperature_w_per_m_k": {"100 K": 0.312, "150 K": 0.395, "200 K": 0.447, "250 K": 0.484, "300 K": 0.511, "400 K": 0.549, "500 K": 0.572, "600 K": 0.587}}, "dielectric_response": {"method": "Perturbation theory in r²SCAN+rVV10 by our DFT code, on a shifted 2×2×2 mesh, with the ions' part from the harmonic modes at Γ. One soft mode can dominate that part in a cell.", "known_error": "These weren't themselves checked against measurements. In 356 oxide cells both constants were a median 2% above those of a method in VASP, whose static constant erred by about 25% against measured oxides. That one was 1.6 to 1.8 times too high for five of nine films with much La or Zr, and only 0.4 to 0.6 of the four highest measured constants, those of Nb₂O₅, SrTa₂O₆, LaLuO₃ and a bismuth borate.", "electronic_dielectric_constant": 2.87, "static_dielectric_constant": 6.85, "mean_born_charges_e": {"Ga": 2.94, "O": -1.76, "Si": 3.38, "W": 4.75}}, "run_times": ["r²SCAN+rVV10 relaxation, perturbation theory with a field and Allen–Feldman sums in our DFT code (103 atoms): 626 s on 16 vCPUs (AMD EPYC)."]}